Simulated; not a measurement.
{"formula": "Ca4AsNSe", "space_group": "I4mm", "property": "infrared spectrum", "method": {"name": "r²SCAN, from the harmonic vibrations at Γ and the Born charges", "program": "dft", "known_error": "In our tests of r²SCAN on 200 measured infrared and Raman lines of 41 crystals, half of the frequencies were within 1.6% and nine in ten within 7%, soft ones worst, but no intensity was compared with a measurement."}, "notes": ["By symmetry, the optical modes are B1, seen in Raman spectra alone; and 5A1 + 6E, seen in both Raman and infrared spectra.", "Only a few kinds of bond are examined in naming a mode's motion, so it may also stretch others.", "The lines are at their harmonic, transverse frequencies. Stability away from Γ wasn't calculated. Intensities are areas, averaged over directions and for a mole of the formula as it's written. A relative one has the largest as 100, and is null where symmetry forbids the line. Brackets give the direction of the field that is absorbed. Only the main shares of the kinetic energy are given.", "The remaining notes are on the crystal's structure and ground state.", "The gap in r²SCAN is typically 20 to 30% too narrow, by our tests."], "values": {"infrared_active_lines": 11, "strongest_line_cm-1": 439, "its_intensity_km_per_mol": 2362, "total_intensity_km_per_mol": 5258, "highest_polar_longitudinal_frequency_cm-1": 507, "lines": [{"frequency_cm-1": 84, "symmetry": "E (⊥ c)", "relative_intensity": 20, "raman_active": true, "kinetic_energy": "Se 63%, Ca 36%"}, {"frequency_cm-1": 98, "symmetry": "E (⊥ c)", "relative_intensity": 11, "raman_active": true, "kinetic_energy": "As 54%, Ca 37%"}, {"frequency_cm-1": 125, "symmetry": "E (⊥ c)", "relative_intensity": 2, "raman_active": true, "kinetic_energy": "Ca 97%"}, {"frequency_cm-1": 142, "symmetry": "E (⊥ c)", "relative_intensity": 11, "raman_active": true, "kinetic_energy": "Ca 76%, As 21%"}, {"frequency_cm-1": 150, "symmetry": "B1", "relative_intensity": null, "raman_active": true, "kinetic_energy": "Ca 100%"}, {"frequency_cm-1": 150, "symmetry": "A1 (∥ c)", "relative_intensity": 5, "raman_active": true, "kinetic_energy": "Se 75%, Ca 16%"}, {"frequency_cm-1": 175, "symmetry": "A1 (∥ c)", "relative_intensity": 18, "raman_active": true, "kinetic_energy": "As 62%, Ca 38%"}, {"frequency_cm-1": 197, "symmetry": "A1 (∥ c)", "relative_intensity": 2, "raman_active": true, "kinetic_energy": "Ca 83%"}, {"frequency_cm-1": 256, "symmetry": "A1 (∥ c)", "relative_intensity": 6, "raman_active": true, "kinetic_energy": "Ca 97%"}, {"frequency_cm-1": 261, "symmetry": "E (⊥ c)", "relative_intensity": 12, "raman_active": true, "kinetic_energy": "Ca 86%"}, {"frequency_cm-1": 371, "symmetry": "A1 (∥ c)", "relative_intensity": 35, "raman_active": true, "kinetic_energy": "N 81%, Ca 18%", "motion": "stretches Ca–N"}, {"frequency_cm-1": 439, "symmetry": "E (⊥ c)", "relative_intensity": 100, "raman_active": true, "kinetic_energy": "N 81%, Ca 19%", "motion": "stretches Ca–N"}]}, "structure": {"cell": {"a": 4.637, "c": 15.121}, "sites": [["Ca", "2a", 0, 0, 0], ["Ca", "2a", 0, 0, 0.3279], ["Ca", "4b", 0, 0.5, 0.1597], ["As", "2a", 0, 0, 0.5237], ["N", "2a", 0, 0, 0.1725], ["Se", "2a", 0, 0, 0.8047]], "relaxed_in": "r²SCAN", "starting_structure": "a calculated one from the Alexandria database"}, "ground_state": {"method": "r²SCAN", "program": "dft", "energy_above_hull_meV_per_atom": 34, "magnetic_order": "none"}, "notes_on_the_results": {"notes": ["The Born charges, as means over directions and each element's atoms, are 2.33 for Ca, −2.94 for As, −3.83 for N and −2.53 for Se. A line's dipole needn't follow from the mean Born charges, since their principal values run from 1.82 to 2.95 for Ca."]}, "run_times": {"this_property": ["r²SCAN DFPT Γ-point phonons, permittivity and Born charges with their ground state (7 atoms, 100 k-points, further k-points of its own for the field's response): 53 s on 16 vCPUs (Intel Xeon)."]}}